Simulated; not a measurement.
{"formula": "La3Sc", "space_group": "I4/mmm", "property": "relaxed structure and formation energy", "method": {"name": "r²SCAN", "program": "dft", "known_error": "On alloys and other crystals with few anions or none in our tests, it missed measured formation enthalpies by 0.05 eV per atom and volumes by 1.5% on average. Its competing phases and elements may have used any of our builds. Put on one zero, their energies agreed within 0.13 meV per atom in nine of ten, but about one magnetic run in fifty ended in another state."}, "notes": ["A learned potential took the relaxation's first steps, and DFT finished it. No distortion of lower symmetry was looked for, except any that an order of spins or orbitals brings, so the crystal may be unstable against one.", "The hull is built from a list of measured and predicted phases of these elements, in the same method. Most of those were relaxed by a learned potential and then loosely by DFT, which in a few left the potential's cell as it was.", "In our tests the cohesive energies of 22 transition metals missed by 0.4 eV per atom on average, and a compound carries its elements' errors in proportion.", "The states at the Fermi level are averaged over about 0.1 eV.", "A label such as La1 counts that element's sites, in the structure's order.", "The formation energy is relative to double hcp La and hcp Sc (ferromagnetic in r²SCAN, unlike the real metal; the moments lower that metal by about 40 meV per Sc atom).", "The relaxed crystal is itself among the listed phases, one from the Materials Project."], "values": {"formation_energy_eV_per_atom": 0.052, "energy_above_hull_meV_per_atom": 52, "cohesive_energy_eV_per_atom": 3.9, "band_gap_eV": 0.0, "states_at_fermi_level_per_eV_per_atom": 1.3, "unenhanced_sommerfeld_coefficient_mJ_per_K2_per_mol_of_atoms": 3.07, "density_g_per_cm3": 5.72, "volume_Å3_per_atom": 33.49, "magnetic_order": "none", "dimensions_of_bonding": 3, "is_polar": false, "nearest_neighbours_Å": {"La–La": 3.59, "La–Sc": 3.59}, "neighbours": {"La1": "4 Sc at 3.59 Å and 8 La at 3.63 Å [cuboctahedron]", "La2": "8 La (4 at 3.59 and 4 at 3.63 Å) and 4 Sc at 3.63 Å [cuboctahedron]", "Sc": "12 La (4 at 3.59 and 8 at 3.63 Å) [cuboctahedron]"}, "lowest_mixture_of_other_formulas": [{"formula": "La", "share_of_atoms": 0.75}, {"formula": "Sc", "share_of_atoms": 0.25}], "energy_above_that_mixture_meV_per_atom": 52}, "structure": {"cell": {"a": 5.083, "c": 10.37}, "sites": [["La", "2a", 0, 0, 0], ["La", "4d", 0, 0.5, 0.25], ["Sc", "2b", 0, 0, 0.5]], "relaxed_in": "r²SCAN", "before_relaxation": {"source": "a calculated one from the Materials Project", "space_group": "I4/mmm", "cell": {"a": 5.072, "c": 10.424}, "sites": [["La", "2a", 0, 0, 0], ["La", "4d", 0, 0.5, 0.25], ["Sc", "2b", 0, 0, 0.5]]}}, "notes_on_the_results": {"notes": ["Another structure of this formula, one built by analogy with a form of Ho₃Sc, in space group P6_3/mmc, lies 5 meV per atom above the crystal, which counts as a tie, and its volume is about 4% larger.", "No lower state came from starting with parallel or opposed spins."]}, "run_times": {"relaxation_and_ground_state": ["The learned potential PET-MAD, first guess at the structure, which DFT may not use (4 atoms): 26 s on 4 vCPUs (Intel Xeon).", "r²SCAN single point, 14 runs: from 6 s (4 atoms, 245 k-points, light settings) to 19 s (8 atoms, 128 k-points, spin-polarised, light settings) on 4 vCPUs (AMD EPYC), summing to 2.2 min.", "r²SCAN relaxation (4 atoms, 288 k-points, 5 steps): 12 s on 4 vCPUs (AMD EPYC).", "r²SCAN relaxation (4 atoms, 1,600 k-points, 4 steps): 9 s on 16 vCPUs (AMD EPYC).", "r²SCAN single point with band energies (4 atoms, 400 k-points, bands at 153 k-points): 15 s on 4 vCPUs (AMD EPYC).", "Together these used 15 vCPU-minutes."]}}